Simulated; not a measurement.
{"property": "capture of carriers at a defect's level", "host": "monoclinic ZrO₂", "formula": "ZrO2", "space_group": "P2_1/c", "defect": "Re on a site of Zr", "symbol": "Re_Zr", "level": "(-2/-3)", "series": ["Capture at the levels of Re_Zr in monoclinic ZrO₂", "Capture at the (-2/-3) level of Re_Zr in monoclinic ZrO₂, alone and with a neighbouring defect", "Capture at the (-2/-3) level of defects on a site of Zr in monoclinic ZrO₂", "Capture at the (-2/-3) level of Re on a cation's site, in several hosts"], "method": "Every value is calculated by DFT, and not measured, in our plane-wave PAW DFT code. Each is under its method's name: the screened hybrid HSE06; DD-r²SCAN, which is r²SCAN with a share of 1/ε∞ = 0.206 of unscreened exact exchange; the middle-range hybrid HISS; or plain r²SCAN, whose gap is too narrow. The cell has 144 sites, on r²SCAN's lattice, with one mean-value k-point and smooth cutoffs centred on 510 eV (HSE06 and HISS) and 540 eV (DD-r²SCAN and r²SCAN). Each charge's start came from a search of many sites, shapes and spins in r²SCAN and HSE06. HSE06 relaxed those starts. To find two states that a downhill path joins, one charge's structure is then given the other charge and relaxed. Each method relaxed both states at those spins, and followed each along the line through the minima, with closed shells kept unpolarised. Lower electronic states were searched for at both minima's structures, and not at the other points. The points take a looser SCF tolerance than the default, which moved a test's energy by under 0.2 meV. Where the carrier leaves its orbital on the defect, the difference of the two curves is extended as a straight line. Levels have Kumagai and Oba's correction (Phys. Rev. B 89, 195205), and count from that method's own band edges. The ions beyond the cell are added, as a second vibration that a point charge displaces, to the relaxation energies, Huang–Rhys factors, light, barriers and cross-sections. Cross-sections follow Alkauskas, Yan and Van de Walle (Phys. Rev. B 90, 075202), on each method's anharmonic curves. All take HSE06's electron–phonon coupling with the bands within 26 meV of the edge, uncorrected for the cell's charge, and a point charge's Sommerfeld factor at HSE06's harmonic mean mass. That analysis is by our own code. There is no spin–orbit coupling, dispersion term, vibrational entropy or narrowing of the gap by vibrations.", "lab_check": {"result": "This kind missed most of the marks that were set before it was compared with measurements. Only its levels passed. The figures are HSE06's, mostly for Si, Ge and GaN, and no gate oxide or silicon nitride was checked.", "levels": "Passed in HSE06 and DD-r²SCAN, and missed in the other two. 55 of 57 were found, and missed by 0.13 eV on average (10% of the gap), and by up to 0.67. DD-r²SCAN's missed by 0.13, HISS's by 0.18 and r²SCAN's by 0.28. Differences within a host missed by 0.14 eV, which is 90% of their mean size, though those over 0.2 eV had the right sign in 93% of pairs. The only three in oxides (Ga₂O₃ and ZnO) were all about 0.4 eV too shallow (34 to 71% of their depth). HSE06's gaps of GaN and AlN are 8% too narrow, and the other hybrids' 5 to 16% too wide. Oxides' gaps may be further off.", "relaxation_energies": "Missed. 20 were too large by 0.17 eV on average (53% of the measured mean), as an offset and not a factor, and the other hybrids' were larger still. In GaN about 0.07 eV of that comes from how the measured ones are defined. Changes within a host were good to 28%, and those over 0.1 eV had the right sign in 96% of pairs. Ten phonon energies were 37% too low, largely as they leave out the ions beyond the cell.", "light": "Missed. All 16 energies were too low, by 0.45 eV on average (17%; DD-r²SCAN's missed by 12% and HISS's by 11%) and by up to 1.3 in ZnO, though changes over 0.2 eV within a host all had the right sign. Ten widths in GaN were within 11% on average, but their order was unreliable.", "cross_sections": "Missed badly. 30 of 44 got a value. The 16 that release under three times their relaxation energy were off by a median factor of 10, and by up to 10⁵. The other 14 were off by a median factor of about 6,000, and by up to 10¹⁰ or more, nearly all too low, as were all 7 at attractive centres.", "barriers": "Missed. The cross-sections' own had a value for only 11, which missed by 0.02 eV on average, or as much as their size. Of the 16 classical barriers on the curves, 8 were under 0.1 eV, and the rest were 0.12 to 2.3 eV. So a high barrier or a small cross-section here doesn't show that the real capture is slow."}, "known_error": "A random sample, of 69 levels of 25 defects, was repeated in HSE06 in a cell about twice as large, at one k-point. In gaps over 2 eV the levels moved by 0.3% of the gap on average, the relaxation energies by 1.5% of their mean and the barriers by 5% of theirs. In narrower gaps those were 1.3%, 7% and 27%, the last mostly in a few cases. Cross-sections typically moved under twofold, but at worst by over 10⁵ (in Ge). By the later, fuller set of those repeats, about one in nine distances between the minima, and one in seven Huang–Rhys factors, moved by 10% or more. Searching 26 crossings in all coordinates changed their barriers by about 20% of their mean, and lowered 5 by over 0.1 eV. In a small cell, VASP's HSE06 repeated 172 sums of the two relaxation energies to 0.3% of their mean in the wider gaps, and to 0.5% in the narrower. In one more it ended in another electronic state, and was 55% higher. A barrier that rests on an extended curve is rough. Searching 47 defects again, with three times the random moves, found a state that was over 0.1 eV lower at 5 of their 154 stable charges (3%), all in oxides.", "definitions": "Q is the mass-weighted distance along the straight line from the higher charge's minimum (x = 0) to the lower's (x = 1). A charge's relaxation energy is its energy at the other's structure above its own minimum. Its phonon energy is from the cell's curvature along Q about that minimum, and its Huang–Rhys factor counts the phonons in its relaxation. A barrier on the curves is the least classical energy at which the two states meet, with the carrier at its band's edge. Tunnelling or a crossing off the line can make a real activation energy far lower, and a repulsive centre's field adds to it. Marcus's is (released − λ)²/4λ, for the mean relaxation energy λ, where the two are within twofold. A capture is inverted if it releases more than the final charge's relaxation energy. Light's energies are vertical ones, between the level and that band's edge. They're given where they lie in the gap and both charges keep the carrier on the defect, and don't show that it glows. A width is at half height, for a Gaussian. It takes one vibration along the line for all those in the cell, and so is narrower than they would give wherever soft and stiff ones both take part. A cross-section is for direct capture by many phonons alone, into one final structure, and is the coefficient over √(3kT/m), with the density-of-states mass. It leaves out capture through excited or hydrogen-like states, other vibrations, Auger capture and light, so a real one can be far larger. The carrier is taken to be in its band, though many oxides trap holes by themselves. A host's atom between the sites, with an empty site beside it, has sometimes just swung aside by about 1 Å, with its bonds whole. A small v is a vacancy.", "notes_with_values_in_HSE06_unless_they_name_another_method": ["In this host HSE06 traps a hole with no defect, about 0.18 eV from its band's edge. So a defect binds one only by as much as its level is deeper than that.", "Some of these results are doubtful; see the notes after them."], "band_gap_eV": {"HSE06": 5.29, "DD-r²SCAN": 6.01, "HISS": 6.14, "r²SCAN": 4.15}, "level_above_valence_band_eV": {"HSE06": 4.83, "DD-r²SCAN": 5.26, "HISS": 5.72, "r²SCAN": 3.86}, "distance_between_the_minima_u½Å": {"HSE06": 7.59, "DD-r²SCAN": 7.6, "HISS": 7.86, "r²SCAN": 6.95}, "longest_move_of_an_atom_Å": {"HSE06": 0.9, "DD-r²SCAN": 0.9, "HISS": 0.98, "r²SCAN": 0.74}, "part_of_each_relaxation_energy_from_ions_beyond_the_cell_eV": 0.27, "states": [{"charge": -2, "net_spin_μB": 1, "structure_in_HSE06": "One Re lies 0.43 Å from a 7-fold site of Zr, with 6 O at 2.01 to 2.36 Å and 1 Zr at 2.60 Å.", "relaxation_energy_eV": {"HSE06": 1.01, "DD-r²SCAN": 1.03, "HISS": 1.2, "r²SCAN": 0.77}, "phonon_energy_meV": {"HSE06": 19, "DD-r²SCAN": 19, "HISS": 21, "r²SCAN": 17}, "Huang_Rhys_factor": {"HSE06": 42.0, "DD-r²SCAN": 42.0, "HISS": 48.0, "r²SCAN": 33.0}}, {"charge": -3, "net_spin_μB": 0, "structure_in_HSE06": "One Re lies 0.70 Å from a 7-fold site of Zr, with 5 O at 2.06 to 2.25 Å and 1 Zr at 2.55 Å. Of the host's other atoms, these have drawn together: Zr–O from 3.77 to 2.79 Å.", "relaxation_energy_eV": {"HSE06": 1.06, "DD-r²SCAN": 1.14, "HISS": 1.08, "r²SCAN": 1.03}, "phonon_energy_meV": {"HSE06": 23, "DD-r²SCAN": 24, "HISS": 25, "r²SCAN": 22}, "Huang_Rhys_factor": {"HSE06": 37.0, "DD-r²SCAN": 39.0, "HISS": 36.0, "r²SCAN": 38.0}}], "electron_capture": {"reaction": "Re_Zr(-2) + e⁻ → Re_Zr(-3)", "centre": "repulsive", "energy_released_eV": {"HSE06": 0.46, "DD-r²SCAN": 0.75, "HISS": 0.41, "r²SCAN": 0.29}, "Marcus's_barrier_eV": {"HSE06": 0.08, "DD-r²SCAN": 0.03, "HISS": 0.12, "r²SCAN": 0.1}, "absorbed_light_that_frees_the_carrier_eV": {"HSE06": 1.47, "DD-r²SCAN": 1.77, "HISS": 1.62, "r²SCAN": 1.06}, "direct_multiphonon_cross_section_at_300_K_cm²": {"HSE06": 2.6e-21, "DD-r²SCAN": 8e-19, "HISS": 1e-22, "r²SCAN": 8.2e-22}, "its_range_among_the_hybrids_in_decades": 3.9, "in_HSE06": {"coupling_eV_per_u½Å": 0.017, "coupling_taken_at": "Re_Zr(-3)", "Sommerfeld_factor_at_300_K": 0.00028, "coefficient_at_300_K_cm³_per_s": 1.7e-14, "cross_section_cm²": {"150 K": "under 1e-24", "450 K": 1.4e-19}, "its_activation_energy_near_300_K_eV": 0.29}}, "hole_capture": {"reaction": "Re_Zr(-3) + h⁺ → Re_Zr(-2)", "centre": "attractive", "energy_released_eV": {"HSE06": 4.83, "DD-r²SCAN": 5.26, "HISS": 5.72, "r²SCAN": 3.86}, "barrier_on_the_curves_eV": {"HSE06": "over 2.5", "DD-r²SCAN": "over 2.5", "HISS": "over 2.5", "r²SCAN": "over 2.5"}, "Marcus's_barrier_eV": {"HSE06": "over 2.5", "DD-r²SCAN": "over 2.5", "HISS": "over 2.5", "r²SCAN": 2.43}, "emitted_light_eV": {"HSE06": 3.82, "DD-r²SCAN": 4.24, "HISS": 4.52, "r²SCAN": 3.09}, "its_width_at_0_K_eV": {"HSE06": 0.39, "DD-r²SCAN": 0.39, "HISS": 0.4, "r²SCAN": 0.38}, "doubts_on_the_cross_section": "In HSE06 the capture releases over three times its relaxation energy, where one vibration gives far too little, and other routes usually take over. The coupling along the line is very weak, as it is where symmetry forbids it, so other vibrations, or a band just past the edge, may carry the capture. An attractive centre often captures much faster through its hydrogen-like states.", "direct_multiphonon_cross_section_at_300_K_cm²": {"HSE06": "under 1e-24", "DD-r²SCAN": "under 1e-24", "HISS": "under 1e-24", "r²SCAN": "under 1e-24"}, "in_HSE06": {"coupling_eV_per_u½Å": 0.0001, "coupling_taken_at": "Re_Zr(-3)", "Sommerfeld_factor_at_300_K": 39.0}}, "agreement_between_methods": {"the_level_lies": {"in the gap's upper half": "HSE06, DD-r²SCAN, HISS and r²SCAN"}, "the_lower_barrier_on_the_curves_is": {"the electron's": "HSE06, DD-r²SCAN, HISS and r²SCAN"}, "the_electron's_capture_is": {"not inverted": "HSE06, DD-r²SCAN, HISS and r²SCAN"}, "the_hole's_capture_is": {"inverted": "HSE06, DD-r²SCAN, HISS and r²SCAN"}, "range_of_λ_among_the_hybrids_as_percent_of_its_mean": 10}, "atoms_in_HSE06": {"orbital_that_takes_the_carrier": "By Löwdin's projections at x = 0.5 and one k-point, which can make like atoms differ, it has 68% on Re1 (mostly d) and 7% on Zr2 (mostly d), and 1% on the half of the atoms that is furthest from the defect.", "bonds_and_near_distances_that_change_most_Å_from_-2_to_-3": ["Zr5–O2 3.643 → 2.794", "O6–Re1 2.357 → 2.969", "O7–Zr1 2.433 → 2.267", "O6–Zr4 2.297 → 2.133", "O4–Re1 2.143 → 2.255", "Zr3–O8 2.221 → 2.330"], "columns": "atom | place at x = 0, in Å from the defect's middle | move to x = 1, in Å | moments at x = 0 and 1, in μB | Bader charges likewise", "nearest_atoms": ["Re1 | 0.00 0.00 0.00 | -0.04 -0.30 -0.24 | 0.89 0.00 | 1.59 1.14", "O1 | -1.62 1.14 0.32 | -0.02 -0.24 -0.08 | 0.01 0.00 | -1.27 -1.27", "O2 | -0.51 -0.93 -1.71 | 0.39 0.56 -0.58 | 0.03 0.00 | -1.26 -1.26", "O3 | -0.97 -1.55 1.05 | 0.01 -0.02 0.06 | 0.03 0.00 | -1.30 -1.29", "O4 | 1.24 1.49 -0.91 | -0.02 -0.02 0.06 | 0.03 0.00 | -1.35 -1.35", "O5 | 1.78 -1.20 -0.63 | 0.09 -0.03 -0.07 | 0.01 0.00 | -1.37 -1.36", "O6 | 0.83 1.34 1.75 | 0.09 0.15 0.18 | 0.01 0.00 | -1.36 -1.34", "Zr1 | -2.07 0.35 -1.54 | 0.01 -0.08 -0.15 | -0.05 0.00 | 2.45 2.41", "Zr2 | 0.70 -2.36 -2.30 | -0.09 0.11 0.03 | 0.00 0.00 | 2.70 2.55", "Zr3 | -2.81 2.59 0.86 | 0.09 -0.11 -0.05 | 0.00 0.00 | 2.68 2.68", "Zr4 | -0.26 2.94 2.99 | 0.04 0.00 0.01 | 0.00 0.00 | 2.72 2.72", "O7 | -2.96 -1.15 -3.24 | 0.02 0.01 0.00 | 0.00 0.00 | -1.39 -1.41", "Zr5 | 1.04 -0.11 -4.90 | -0.03 0.00 0.07 | 0.00 0.00 | 2.72 2.72", "O8 | -3.87 4.13 2.05 | 0.04 -0.02 -0.01 | 0.00 0.00 | -1.40 -1.40"]}, "curves_in_HSE06": {"columns": "x | Q in u½Å | the cell's energy in eV above its own minimum, of Re_Zr(-2) | of Re_Zr(-3). Brackets mark a point that the curve leaves out, as one charge's electrons are changing their state there or before it, and a dash one that wasn't obtained.", "points": ["-0.74 | -5.61 | 2.632 | 3.649", "-0.58 | -4.38 | 1.433 | 2.432", "-0.41 | -3.12 | 0.636 | 1.597", "-0.27 | -2.03 | 0.236 | 1.148", "0.00 | 0.00 | 0.000 | 0.786", "0.12 | 0.95 | 0.034 | 0.735", "0.25 | 1.90 | 0.114 | 0.699", "0.38 | 2.84 | 0.216 | 0.636", "0.50 | 3.79 | 0.323 | 0.524", "0.62 | 4.74 | 0.428 | 0.365", "0.75 | 5.69 | 0.518 | 0.193", "0.88 | 6.64 | 0.597 | 0.055", "1.00 | 7.59 | 0.740 | 0.000", "1.21 | 9.14 | 1.262 | 0.186", "1.36 | 10.34 | 1.979 | 0.619", "1.53 | 11.64 | 3.105 | 1.413", "1.71 | 12.98 | 4.666 | 2.617"]}, "host_crystal": {"primitive_cell_Å": ["5.1534 0.0000 -0.0098", "0.0000 5.2249 0.0000", "-0.8617 0.0000 5.2606"], "supercell_matrix": [[-1, -2, -1], [1, -2, 1], [-2, 1, 1]], "nearest_image_Å": 12.5, "means_over_directions_in_r²SCAN": {"optical_permittivity": 4.86, "static_permittivity": 20.1, "mean_longitudinal_optical_phonon_meV": 87}, "masses_of_one_band_and_valley_in_HSE06": {"electron": {"density_of_states": 3.1, "harmonic_mean": 1.4}, "hole": {"density_of_states": 3.3, "harmonic_mean": 2.6}}}, "notes_on_the_results": {"notes_with_values_in_HSE06_unless_they_name_another_method": ["Re_Zr(-2) is never the lowest charge (a negative U), by at least 0.06 eV: -1 and -5 are equal at 4.84 eV from the valence band's edge.", "In the search for starts Re_Zr(-2) had another spin within 0.1 eV, so its spin is undecided.", "Re_Zr(-3) is never the lowest charge (a negative U), by at least 0.04 eV: -1 and -5 are equal at 4.84 eV from the valence band's edge.", "At the other charge's structure Re_Zr(-3) has a lower electronic state than the one whose values are given: by 0.07 eV in r²SCAN (net spin 0 μB).", "When the lowest Re_Zr(-3) was given a hole, it relaxed to a state 0.18 eV above the lowest Re_Zr(-2).", "In HSE06, DD-r²SCAN, HISS and r²SCAN an atom moves by over 0.6 Å, so one straight vibration describes the change only roughly."]}, "run_times": ["HSE06 relaxation and search for lower electronic states in our DFT code, 3 runs (144 atoms): 35 to 43 s each on one H100.", "HSE06 relaxation and search for lower electronic states in our DFT code (144 atoms): 28 s on one H200.", "HSE06 in our DFT code: both charges' relaxations, the points of both curves, and the searches for lower electronic states (144 atoms): 279 s on one H100.", "HSE06 relaxation of the perfect supercell, and band edges in the primitive cell, in our DFT code (144 atoms): 16 s on one H200.", "HSE06 electron–phonon couplings with the band edges in our DFT code (144 atoms): 57 s on one H100.", "DD-r²SCAN in our DFT code: both charges' relaxations, the points of both curves, and the searches for lower electronic states (144 atoms): 351 s on one H100.", "DD-r²SCAN relaxation of the perfect supercell, and band edges in the primitive cell, in our DFT code (144 atoms): 24 s on one H200.", "HISS in our DFT code: both charges' relaxations, the points of both curves, and the searches for lower electronic states (144 atoms): 379 s on one H100.", "HISS relaxation of the perfect supercell, and band edges in the primitive cell, in our DFT code (144 atoms): 33 s on one H200.", "r²SCAN in our DFT code: both charges' relaxations, the points of both curves, and the searches for lower electronic states (144 atoms): 2,069 s on 32 vCPUs (AMD EPYC 9755).", "r²SCAN relaxation of the perfect supercell, and band edges in the primitive cell, in our DFT code (144 atoms): 12 s on 32 vCPUs (AMD EPYC)."]}